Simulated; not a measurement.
{"formula": "MnTa2O6", "space_group": "Pbcn", "property": "orbital make-up of the electronic states", "method": {"name": "r²SCAN+U (U = 1.7 eV on Mn), with Löwdin's projections of the states", "program": "our DFT code", "known_error": "In our tests on eleven compounds of Cr to Ni, VASP's U, which acts on other orbitals than our DFT code's, gave the d states 1 to 9 points more of the valence edge, in one made the lowest empty state another band's, and moved the d states' centre up by up to 0.4 eV and the anion's p down by up to 0.6 in the five where those were compared, while another choice of orbitals often changes a share by 10 to 60% of itself."}, "notes": ["Our DFT code projects the states on free atoms' orbitals, made orthogonal by Löwdin's method, and our own script averages over energy, so counts and shares are approximate.", "A shell's centre is the mean energy of the middle 80% of its filled states, over all its element's atoms, and its marks are the means around their 10% and 90% points. Its count includes its share of the bonds, so a formally empty shell has one too.", "What a shell has below the lowest energy that is counted, as in the 2s bands of N, O and F, is left out, so its count can be short.", "Energies are from the valence-band top, and states are counted down to −12 eV. A shell may have gaps between its marks, so its centre is a mean and needn't be a level. Weight in a distant band can pull a mark far out, and the centre too.", "The U lowers the filled states of the shell that it acts on and raises the empty ones, so these figures depend on its size.", "The shares of the highest filled and the lowest empty state are means over any states that are degenerate with them. Those within 0.3 eV can differ, since a flatter band nearby can outweigh that state.", "The rest of the states lies in shells that aren't named, such as most elements' outer s, or in no orbital, as between the atoms. Most metals' empty p shells aren't projected on, so their neighbours' counts and shares take in part of that weight.", "These states are calculated without spin–orbit coupling, which would split Ta 5d.", "The remaining notes are on the crystal's structure and ground state.", "A crystal with this formula and space group has been made, but this one began from another, predicted structure, and needn't have the same arrangement of atoms.", "In our tests on oxides of divalent Mn or Ni, the gap in r²SCAN with a U was mostly too narrow, by up to 1.8 eV.", "r²SCAN+U can choose the wrong magnetic order, or give one to a crystal that really has none."], "values": {"filled_shells": {"Mn 3d": {"electrons_per_atom": 5.1, "centre_eV": -2.14, "lower_mark_eV": -4.9, "upper_mark_eV": -0.2}, "Ta 5d": {"electrons_per_atom": 2.3, "centre_eV": -5.12, "lower_mark_eV": -6.5, "upper_mark_eV": -2.6}, "O 2p": {"electrons_per_atom": 5.0, "centre_eV": -3.78, "lower_mark_eV": -6.2, "upper_mark_eV": -1.8}}, "shares_within_0.3_eV_of_the_valence_band_top_percent": {"Mn 3d": 53, "O 2p": 38, "Ta 5d": 4, "the rest": 4}, "shares_within_0.3_eV_of_the_conduction_band_bottom_percent": {"Ta 5d": 87, "O 2p": 9, "Mn 3d": 1, "the rest": 3}, "shares_of_the_highest_filled_state_percent": {"Mn 3d": 52, "O 2p": 41, "Ta 5d": 3, "the rest": 4}, "shares_of_the_lowest_empty_state_percent": {"Ta 5d": 88, "O 2p": 9, "Mn 3d": 1, "the rest": 3}}, "structure": {"cell": {"a": 4.737, "b": 17.238, "c": 5.145}, "sites": [["Mn", "4c", 0, 0.1064, 0.25], ["Ta", "4c", 0, 0.4456, 0.25], ["Ta", "4c", 0, 0.7808, 0.25], ["O", "8d", 0.217, 0.4658, 0.5678], ["O", "8d", 0.2331, 0.1292, 0.6104], ["O", "8d", 0.2376, 0.2123, 0.0725]], "relaxed_in": "r²SCAN+U (U = 1.7 eV on Mn)", "starting_structure": "a calculated one from the Materials Project"}, "ground_state": {"method": "r²SCAN+U", "program": "our DFT code", "energy_above_hull_meV_per_atom": 8, "magnetic_order": "antiferromagnetic"}, "notes_on_the_results": {"notes": ["The remaining notes are on the crystal's structure and ground state.", "The crystal lies 8 meV per atom above another structure of this formula, a measured one (COD 8103683) in space group Pbcn too but with its atoms arranged differently."]}, "run_times": {"this_property": ["Our DFT code, r²SCAN+U single point with density of states (36 atoms, 90 k-points, 528-point k-mesh for the density of states, spin-polarised): 16 min on 16 vCPUs (Intel Xeon)."]}}